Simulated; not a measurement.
{"formula": "Y2Pt3AuAl4", "space_group": "P-4m2", "property": "electric field gradients and quadrupole couplings", "method": {"name": "r²SCAN", "program": "dft", "known_error": "These runs use's own PAW data, which differ from the ground state's."}, "notes": ["The gradients are for atoms at rest. Vzz is the tensor's principal value of largest size. A coupling is the size of eQVzz/h, for the isotope's tabulated quadrupole moment Q (Stone, IAEA, INDC(NDS)-0833, 2021). A site's number counts its element's sites in the structure's order.", "Spin–orbit coupling is left out, which can move the gradients at and beside Pt and Au. In our tests it moved some heavy elements' by next to nothing, and Bi's in Bi₂Se₃ by over half."], "caution": "Some of these results are doubtful; see the notes after them.", "values": {"sites": {"Y": {"Vzz_1e21_V_per_m2": 4.62, "asymmetry": 0.15}, "Pt1": {"Vzz_1e21_V_per_m2": -4.87, "asymmetry": 0.0}, "Pt2": {"Vzz_1e21_V_per_m2": 4.8, "asymmetry": 0.34}, "Au": {"Vzz_1e21_V_per_m2": 2.86, "asymmetry": 0.0, "Vzz_axis": "along c", "isotope": "197Au", "quadrupole_coupling_size_MHz": 37.8, "highest_NQR_line_MHz": 18.9}, "Al1": {"Vzz_1e21_V_per_m2": -0.23, "asymmetry": 0.0, "isotope": "27Al", "quadrupole_coupling_size_MHz": 0.819, "highest_NQR_line_MHz": 0.246}, "Al2": {"Vzz_1e21_V_per_m2": -0.26, "asymmetry": 0.0, "isotope": "27Al", "quadrupole_coupling_size_MHz": 0.935, "highest_NQR_line_MHz": 0.28}, "Al3": {"Vzz_1e21_V_per_m2": -1.26, "asymmetry": 0.86, "isotope": "27Al", "quadrupole_coupling_size_MHz": 4.45, "highest_NQR_line_MHz": 1.2}}}, "structure": {"cell": {"a": 4.243, "c": 10.339}, "sites": [["Y", "2g", 0, 0.5, 0.2557], ["Pt", "1a", 0, 0, 0], ["Pt", "2g", 0, 0.5, 0.6326], ["Au", "1b", 0.5, 0.5, 0], ["Al", "1c", 0.5, 0.5, 0.5], ["Al", "1d", 0, 0, 0.5], ["Al", "2g", 0, 0.5, 0.8667]], "relaxed_in": "r²SCAN", "starting_structure": "a calculated one from the Alexandria database"}, "ground_state": {"method": "r²SCAN", "program": "dft", "energy_above_hull_meV_per_atom": 37, "magnetic_order": "none"}, "notes_on_the_results": {"notes": ["At Au, a coarser mesh of k-points changes the gradient by 20%.", "By Löwdin's projections in the DFT code, Au's d orbitals hold 9.57 electrons, and dxy + dx²−y² − (dxz + dyz)/2 − dz² is 0.00, with z along the axis of Vzz. These counts move charge from anions to cations, so they compare only between sites with like neighbours, and to about 0.03 electron. A positive imbalance makes Vzz more positive, but uneven p orbitals, which aren't counted, often outweigh it.", "The gradient at Pt1 and Pt2 is what is left of large parts that cancel.", "The gradient at Au is less sure than the known error says. Those of linear gold(I) were 11 to 38% too small, and those of square-planar gold(III) up to 1.9 mm/s off, most of all where the measured one is near zero.", "At Y, Pt1, Pt2, Al1, Al2 and Al3, a coarser mesh of k-points may change the gradient by up to a quarter, or by 0.04 × 10²¹ V/m² where it is small.", "We haven't compared a gradient at Pt1 and Pt2 with measurement, so the known error doesn't cover it.", "Where the asymmetry is near 1, Vzz's sign and axis say little."]}, "run_times": {"this_property": ["r²SCAN single point with electric field gradients (10 atoms, 2,250 k-points): 64 s on 4 vCPUs (Intel Xeon).", "r²SCAN single point with electric field gradients on a coarser k-mesh as a check (10 atoms, 968 k-points): 82 s on 4 vCPUs (Intel Xeon).", "r²SCAN single point (10 atoms, 486 k-points): 35 s on 4 vCPUs (AMD EPYC).", "Together these used 12 vCPU-minutes."]}}